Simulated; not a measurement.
{"step": "CH3O* → CH3* + O*", "face": "tetragonal MoSi₂(112)", "about": "Part of a network of reactions for the thermal atomic layer deposition of MoSi2 on itself. The slab was cut from the crystal at rev-vdW-DF2's lattice (a = 3.215, c = 7.867 Å), and is 8.3 Å thick, with its lowest 57% of atoms held and Si outermost. In rev-vdW-DF2 it had the lowest surface energy of 19 endings of 9 low-index faces that aren't polar, each in its smallest cell, at chemical potentials midway between those of the film's equilibria with its two neighbouring solids. In rev-vdW-DF2's tests of this slab with Cl, CO and an adatom, a finer k-mesh than the energies' moved an energy of adsorption by up to 0.02 eV (1.8%), a wider cell (where the site was the same) by 0.03 eV (2.3%), and more held layers by 0.09 eV (7.4%), where the percentages are of those energies' mean size. Its outer atoms shift off their symmetric places, in patterns that lie within 0.02 eV a cell of one another. The film is taken to be this form of the crystal, though it may grow in another, or be amorphous.", "method": "Plane-wave PAW DFT in our DFT code. rev-vdW-DF2 made the structures and vibrations, from starts that learned potentials proposed, and r²SCAN+rVV10, optB88-vdW and RPBE are single points on those structures. optB88-vdW is close kin to rev-vdW-DF2, so their agreement shows little, and RPBE has no dispersion, so it binds large fragments too weakly. A star marks what is adsorbed. Each fragment is alone in its cell on a clean face, where a film that grows is crowded and rough. Energies are electronic, with no zero-point energy unless they say so. The slab is Mo24Si60, with its lowest 48 atoms held, in a cell of 1.24 nm² by 25 Å, with a dipole correction. Its k-mesh is 2×2 shifted for structures and 3×3 for energies, which are extrapolated from a Gaussian smearing of 0.2 eV. Each energy had a search for lower electronic states. rev-vdW-DF2's also tested for a magnet, and the other methods have spin only where it found one. Wavenumbers are with the slab held still, so by the reduced mass the stretch of a bond to one of its atoms is too low, by up to about half where that atom is much the lighter. Reactants and products are each at their lowest found, and apart, from runs that aren't among those timed here. Atoms count as bonded within 1.22 times the sum of their covalent radii plus 0.1 Å, and hollows of different stacking aren't told apart.", "search": "The learned potential PET-MAD began 18 scans and 40 guesses with the bonds half made, and refined the lowest, which it also tried at 24 other places. Another learned potential climbed from 32 copies of the lowest tops. DFT tried 4 of the lowest paths, and a lower one may exist. Moves between sites and conformers are taken to be faster than the step. One calculator jumped between all these structures, which is the likely cause of any warning on its trajectory's energy.", "known_errors": ["Against 15 barriers of small molecules on Ru, Rh, Ir and NiAl, derived from measurements (three are those of functionals that match molecular beams, one of them RPBE), the mean absolute error was 0.41 eV (46% of the mean size) in rev-vdW-DF2, 0.50 (55%) in r²SCAN+rVV10, 0.35 (39%) in optB88-vdW and 0.16 (18%) in RPBE. On average rev-vdW-DF2 put the 7 from the gas 0.56 eV (77%) too low, the 5 splittings on the surface 0.29 eV (31%) too low and the 3 recombinations 0.28 eV (22%) too high. In rev-vdW-DF2, 29 differences between them of over 0.2 eV (0.87 on average) were 58% off, and 86% had the right sign. So rev-vdW-DF2 missed our pass mark (0.2 eV and 25%, with differences under 50% off and 85% right in sign). RPBE met it. Trends between faces are barely tested. No measured case had a halogen, a precursor or a large ligand, or was on Mo or a silicide.", "A random 162 steps were searched again on PET-MAD alone, about three times as hard and from another seed. In rev-vdW-DF2 its top was over 0.1 eV lower (about 14% of a typical barrier) in 24, and that much higher in 11. Only 10 of the lower ones were converged saddles that lead to the products, and those were at most 0.5 eV lower.", "As a test of the program alone, VASP made r²SCAN+rVV10 single points on the same structures for 1099 steps of smaller fragments without spin. Its barriers differed from our DFT code's by a mean 0.004 eV (0.6% of their mean size), and by at most 0.03."], "outcome": "The top is a saddle that was converged on DFT's forces, with a negative curvature along its mode. DFT relaxations from its two sides gave the structures before and after it. Those could stop at 0.05 eV/Å, so either may be a shelf and no true minimum.", "top_above_the_reactants_eV": {"rev-vdW-DF2": 2.0, "r²SCAN+rVV10": 1.99, "optB88-vdW": 1.93, "RPBE": 2.12, "range": "0.19 eV, 9% of their mean size (0.07 eV without RPBE)"}, "reaction_energy_eV": {"rev-vdW-DF2": -0.94, "r²SCAN+rVV10": -1.01, "optB88-vdW": -0.99, "RPBE": -0.78, "range": "0.23 eV, 25% of their mean size (0.07 eV without RPBE)", "signs": "agree"}, "rates": {"about": "By transition-state theory, at kT/h over the highest in free energy of the top and the two sides, with no tunnelling, diffusion or count of equivalent paths. Where two fragments meet, a constant is per site, and is to be multiplied by both coverages. The adsorbate's atoms vibrate harmonically on a rigid slab, with imaginary modes and those under 50 cm⁻¹ raised to that, which understates the entropy of what is loosely bound.", "°C": [200, 300, 400], "forward": {"rev-vdW-DF2_zero_point_change_to_the_top_eV": -0.16, "rev-vdW-DF2_prefactor_over_the_top_at_300_°C_per_s": "2.5e+13", "log10_rate_constant_per_s": {"rev-vdW-DF2": [-6.3, -2.8, -0.2], "r²SCAN+rVV10": [-6.2, -2.7, -0.2], "optB88-vdW": [-5.6, -2.2, 0.3], "RPBE": [-7.6, -3.8, -1.1], "range": [2.0, 1.6, 1.4], "range_without_RPBE": [0.7, 0.6, 0.5]}}, "backward": {"rev-vdW-DF2_zero_point_change_to_the_top_eV": -0.09, "rev-vdW-DF2_prefactor_over_the_top_at_300_°C_per_s": "9.7e+13", "log10_rate_constant_per_s": {"rev-vdW-DF2": [-16.5, -11.0, -7.2], "r²SCAN+rVV10": [-17.1, -11.6, -7.7], "optB88-vdW": [-16.3, -10.9, -7.1], "RPBE": [-16.1, -10.7, -7.0], "range": [1.0, 0.9, 0.7], "range_without_RPBE": [0.8, 0.7, 0.6]}}}, "in_rev-vdW-DF2": {"apart": {"CH3O*": "O to 1 Si", "CH3*": "C to 1 Si", "O*": "O to 1 Mo and 2 Si"}, "along_the_path": {"before": {"eV_against_the_top_on_the_structures_mesh": -1.11, "parting_C1–O5_Å": 1.46, "bonded": "O to 2 Si"}, "top": {"eV_against_the_top_on_the_structures_mesh": 0.0, "parting_C1–O5_Å": 2.27, "bonded": "O to 2 Si"}, "after": {"eV_against_the_top_on_the_structures_mesh": -2.31, "parting_C1–O5_Å": 3.14, "bonded": "C to 1 Si; O to 2 Si"}}, "at_the_top": {"bonds_to_the_slab_Å": {"O5–Si(s)": [1.74, 1.75]}, "own_bonds_Å": {"C1–H2": 1.09, "C1–H3": 1.09, "C1–H4": 1.09}, "bader_charge_e": -1.39, "bader_charges_e": {"C1": -0.03, "H2": 0.05, "H3": 0.05, "H4": 0.06, "O5": -1.52}, "work_function_eV": {"clean": 4.58, "with_it": 4.38}, "moment_of_the_cell_μB": 0.57, "largest_move_of_a_slab_atom_Å": 0.25, "wavenumbers_cm-1": "257i 43 79 96 201 399 436 453 513 772 1359 1363 3021 3195 3207", "structure_Å": "C1 0.00 0.00 2.56; H2 0.90 -0.40 2.11; H3 -0.19 1.07 2.49; H4 -0.57 -0.60 3.26; O5 -1.45 -0.50 0.88; Si(s) -1.63 -1.71 -0.37; Si(s) -2.11 0.86 0.02"}}, "run_times": ["a search for a fragment's poses with the learned potential PET-MAD (89 atoms): 263 s on 16 vCPUs (AMD EPYC).", "a search for a step's saddles with the learned potential PET-MAD (89 atoms): 1,968 s on 16 vCPUs (AMD EPYC).", "rev-vdW-DF2 search for a saddle and its ends in our DFT code, with the learned potential PET-MAD choosing the steps, 3 runs (89 atoms): 552 to 1,235 s each on 16 vCPUs (AMD EPYC).", "rev-vdW-DF2 relaxation of a slab in our DFT code (84 atoms): 23 s on 16 vCPUs (AMD EPYC).", "rev-vdW-DF2 single point on a slab in our DFT code, with a search for lower electronic states, 4 runs (84 to 89 atoms): 16 to 415 s each on 16 vCPUs (AMD EPYC).", "r²SCAN+rVV10 single point on a slab in our DFT code, with a search for lower electronic states, 3 runs (84 to 89 atoms): 92 to 328 s each on 16 vCPUs (AMD EPYC).", "optB88-vdW single point on a slab in our DFT code, with a search for lower electronic states, 3 runs (84 to 89 atoms): 29 to 205 s each on 16 vCPUs (AMD EPYC).", "RPBE single point on a slab in our DFT code, with a search for lower electronic states, 3 runs (84 to 89 atoms): 41 to 220 s each on 16 vCPUs (AMD EPYC).", "searches for saddles and their ends with a learned potential, and not DFT (89 atoms): 15 s on one shared H100.", "rev-vdW-DF2 force constants of an adsorbate by finite differences in our DFT code, 2 runs (89 atoms): 497 to 793 s each on 16 vCPUs (AMD EPYC)."]}